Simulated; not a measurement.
{"formula": "ZrGaH", "space_group": "Pnma", "property": "Bader charges", "method": {"name": "r²SCAN, with Bader's analysis of the density", "program": "our DFT code", "known_error": "In our tests on over 100 crystals, our DFT code's and VASP's mean charges of an element differed by 0.01 e in the median, and by about 0.3 e at most, in perchlorates, where our DFT code's match a calculation with all the electrons."}, "notes": ["A Bader charge is not an oxidation state: in a salt it's usually smaller, and in an alloy it also counts how the atoms share the space.", "Our own script averages the atoms' charges, and gives any maximum of the density on a bond between two like atoms of a non-metal or metalloid to those atoms.", "Electrons between the atoms, as in an electride, count as an atom's unless the density has a maximum there."], "structure": {"cell": {"a": 7.182, "b": 3.848, "c": 5.627}, "sites": [["Zr", "4c", 0.1678, 0.25, 0.1113], ["Ga", "4c", 0.0406, 0.25, 0.6247], ["H", "4c", 0.3807, 0.25, 0.4499]], "relaxed_in": "r²SCAN", "starting_structure": "a calculated one from the Alexandria database"}, "values": {"mean_charges_e": {"Zr": 1.5, "Ga": -0.87, "H": -0.63}, "mean_basin_volumes_Å3": {"Zr": 14.3, "Ga": 18.6, "H": 5.9}}, "ground_state": {"method": "r²SCAN", "program": "our DFT code", "energy_above_hull_meV_per_atom": 4, "magnetic_order": "none"}, "run_times": {"this_property": ["Our DFT code, r²SCAN single point with Bader charges (12 atoms, 540 k-points): 40 s on 4 vCPUs (Intel Xeon)."]}}